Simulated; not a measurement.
{"formula": "Y3C2", "space_group": "P-3m1", "property": "surface energy and work function", "of": {"face": "(0 0 0 1)", "termination": "Y, with C at 1.14 Å beneath it as cut"}, "method": {"name": "r²SCAN+rVV10 on a slab", "program": "dft", "known_error": "In our r²SCAN tests, work functions were 0.2 eV too low on average and up to 0.7 (37 faces of 16 crystals), and five elements' mean surface energies within 21% of measurement; compounds' are untested."}, "notes": ["The surface stress is rough: in our test on one face of a metal, it went from 0.8 to 1.9 N/m with the mesh and the thickness.", "Layers, chains or molecules can stay where the learned potential left them, with forces under the limit, so the outer atoms' moves are unsure.", "The cut breaks no bond between nearest neighbours.", "The slab is bare and stoichiometric. A learned potential (PET-OMat) chose its cut and starting positions, from which r²SCAN+rVV10 relaxed it. A reconstruction may have been missed, and no other thickness was tried."], "structure": {"cell": {"a": 3.624, "c": 9.233}, "sites": [["Y", "1a", 0, 0, 0], ["Y", "2d", "1/3", "2/3", 0.2957], ["C", "2d", "1/3", "2/3", 0.8277]], "relaxed_in": "r²SCAN+rVV10", "starting_structure": "a calculated one from the Alexandria database", "slab": {"atoms": 10, "thickness_A": 18.5, "surface_cell": {"a": 3.62, "b": 3.62, "gamma": 120.0}}}, "values": {"surface_energy_J_per_m2": 0.67, "cleavage_energy_meV_per_A2": 83.2, "work_function_eV": 3.67, "tensile_surface_stress_averaged_over_directions_N_per_m": -0.2, "outer_atoms_move_out_from_slab_middle_A": {"Y": -0.05}}, "ground_state": {"method": "r²SCAN+rVV10", "program": "dft", "energy_above_hull_meV_per_atom": 13, "magnetic_order": "none"}, "run_times": {"this_property": ["The learned potential PET-OMat, first guess at the structure, which DFT may not use (5 atoms): 8 s on 4 vCPUs (Intel Xeon).", "The learned potential PET-OMat, screening and relaxations of candidate slabs (at most 112 atoms, 13 faces): 2.9 min on 16 vCPUs (AMD EPYC).", "r²SCAN+rVV10 relaxation in a fixed cell (10 atoms, 100 k-points, cell with vacuum, 5 steps): 9 s on 16 vCPUs (AMD EPYC).", "r²SCAN+rVV10 single point (10 atoms, 225 k-points, cell with vacuum): 15 s on 4 vCPUs (AMD EPYC).", "r²SCAN+rVV10 single point (5 atoms, 1,800 k-points): 11 s on 4 vCPUs (Intel Xeon 6975P-C).", "Together these used 51 vCPU-minutes."]}}